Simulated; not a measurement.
{"formula": "Cd4Be3Si3O12Se", "space_group": "P-43n", "property": "lattice thermal conductivity", "of": {"temperature_K": 300}, "method": {"name": "the phonons' Boltzmann equation with three-phonon, four-phonon and isotope scattering, and wave-like tunnelling between branches, on forces from r²SCAN", "program": "The DFT code, phono3py 4.13 and FourPhonon 1.3, with our own scripts for the force constants", "known_error": "Our test against measurement left out runs that failed such a check."}, "notes": ["The crystal is taken as perfectly ordered, and any mixing of its elements on one kind of site, as in a solid solution, would usually lower the conductivity, and greatly if their masses differ widely.", "Wavevectors q are in the reciprocal axes of the conventional cell.", "The remaining notes are on the crystal's structure and ground state.", "The gap in r²SCAN is typically 20 to 30% too narrow, by our tests."], "caution": "Some of these results are doubtful; see the notes after them.", "structure": {"cell": {"a": 8.516}, "sites": [["Cd", "8e", 0.1767, 0.1767, 0.1767], ["Be", "6c", 0.25, 0.5, 0], ["Si", "6d", 0.25, 0, 0.5], ["O", "24i", 0.0679, 0.3552, 0.645], ["Se", "2a", 0, 0, 0]], "relaxed_in": "r²SCAN", "starting_structure": "a calculated one from the Materials Project"}, "values": {"conductivity_W_per_m_K": null}, "ground_state": {"method": "r²SCAN", "program": "dft", "energy_above_hull_meV_per_atom": 0, "magnetic_order": "none"}, "notes_on_the_results": {"notes": ["The conductivity isn't settled, since the mesh of phonons is too coarse for it.", "The solution itself came to 6.11 W/(m K), as a mean over directions. That and the figures below may be far off, and count as no values. The force constants were fitted to the forces in 32 randomly displaced supercells, with Born charges found by perturbation theory with r²SCAN.", "The heat capacity is 2.07 MJ/(m³ K). In displacements as large as classical thermal motion's, the cubic forces are 15% of the harmonic ones. The strongest bonds set that figure, which says little of a loosely held atom. Over all the modes, most of which carry little heat, the phonons' widths are on average 1.4% of their frequencies. Four-phonon collisions make 10% of the scattering of those that carry the heat.", "Half of the heat is carried by phonons below 38 cm⁻¹, and nine tenths below 139, in a spectrum that reaches 1022 and whose widest gap runs from 806 to 910. Half is carried by free paths of over 160 nm, in modes that hold 0.26% of the heat capacity. Half is carried by phonons that are faster than 2.5 km/s, and half by those that live longer than 58 ps. These medians follow whichever modes still carry the heat, so more scattering can raise them.", "By frequency, in steps of 50 cm⁻¹ from zero, the shares of the heat are 74, 13, 4, 3, 1 and 1%, with 5% above 300. By branch, counted from the lowest at each wavevector, the first 6 carry 36, 28, 14, 0, 4 and 1%, and the other 132 together 17%.", "These are the 8 modes with the largest shares of the heat on this mesh of 125 wavevectors, each with its number of equivalent wavevectors, its frequency, speed and lifetime, and their joint share: branch 1 at q = (1/5, 1/5, 0), ×12, 30 cm⁻¹, 2.5 km/s, 120 ps, 13.9%; branch 1 at q = (1/5, 0, 0), ×6, 25 cm⁻¹, 3.0 km/s, 130 ps, 12.4%; branch 2 at q = (1/5, 0, 0), ×6, 25 cm⁻¹, 3.0 km/s, 130 ps, 12.4%; branch 3 at q = (1/5, 0, 0), ×6, 47 cm⁻¹, 5.6 km/s, 37 ps, 12.2%; branch 2 at q = (1/5, 1/5, 0), ×12, 35 cm⁻¹, 2.6 km/s, 59 ps, 7.5%; branch 5 at q = (1/5, 1/5, 0), ×12, 64 cm⁻¹, 3.7 km/s, 15 ps, 3.7%; branch 2 at q = (1/5, 1/5, 1/5), ×8, 38 cm⁻¹, 2.4 km/s, 59 ps, 3.7%; branch 1 at q = (1/5, 1/5, 1/5), ×8, 38 cm⁻¹, 2.4 km/s, 59 ps, 3.7%. The modes nearest Γ also stand for the longer waves that the mesh misses, so their shares, and those of the lowest frequencies, depend on the mesh.", "It would be 10% higher without four-phonon scattering, 1% higher with one isotope of each element, and the same by relaxation times, which treat every collision as resisting the flow. Tunnelling between modes gives 8% of it, or 0.48 W/(m K), which is left out of the shares of the heat above. Our own correction for the longest sound waves, which phono3py's mesh samples poorly, gives 23% of the conductivity. In grains of 100 nm, whose walls scatter every phonon, it is 2.85 W/(m K), or 47% as much. That includes 0.47 W/(m K) of tunnelling, which was calculated again with the walls' scattering added to the modes' widths. Of the heat in those grains, tunnelling aside, half is carried below 53 cm⁻¹ and nine tenths below 332, and the lowest three branches carry 53%. Tunnelling isn't calculated again for the mean values without four-phonon scattering and with one isotope of each element, but is held at 0.48 W/(m K).", "By the fitted force constants, the lowest optical mode at Γ is 59 cm⁻¹, with 69% of its kinetic energy on Cd and 26% on Se; and the lowest mode of the waves that double the cell, at M, is 51 cm⁻¹, with 61% of its kinetic energy on Cd and 25% on Se. A mode can be low because its atoms are heavy, so these shares needn't show which atom is held most loosely.", "A separate calculation of its harmonic spectrum, by frozen waves, found no imaginary mode at its own wavevectors."]}, "run_times": {"this_property": ["Drawing of randomly displaced supercells: 4 s on 4 vCPUs (AMD EPYC).", "r²SCAN single point, 36 runs: from 12 s (138 atoms, 1 k-point) to 68 s (230 atoms, 4 k-points) on 16 vCPUs, summing to 16 min.", "r²SCAN DFPT permittivity and Born charges with their ground state (46 atoms, 3×3×3 k-mesh, further k-points of its own for the field's response): 32 s on 16 vCPUs (AMD EPYC).", "phono3py and FourPhonon, phonon Boltzmann transport with three-phonon scattering and randomly sampled four-phonon processes, after a fit of force constants to given forces (46 atoms, 125 three-phonon q-points): 3.9 min on 16 vCPUs (AMD EPYC).", "Together these used 5.4 vCPU-hours."]}}